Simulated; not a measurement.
{"title": "Selective deposition: the packing of a layer of BuPO₃H₂ [butylphosphonic acid] on methylated amorphous SiO₂ (a model of SiOCH), with 2.8 Si–CH₃ and 1.4 OH per nm²", "series": [{"series": "Selective deposition: a layer of BuPO₃H₂ [butylphosphonic acid] on each surface", "what_changes": "the surface"}, {"series": "Selective deposition: a layer of each inhibitor on methylated amorphous SiO₂ (a model of SiOCH), with 2.8 Si–CH₃ and 1.4 OH per nm²", "what_changes": "the inhibitor"}], "layer": "a layer of PC₄H₁₀O₃ from BuPO₃H₂, held by O–Si bonds, in place of some of the face's OH", "equation": "BuPO₃H₂ + OH* → PC₄H₁₀O₃* + H₂O", "notation": "A star marks what is bound to the surface.", "method": {"slab": "The slab was cut from a glass that the learned potential PET-MAD-S 1.6 quenched from the melt, and that r²SCAN+rVV10 relaxed to zero stress. Its lower part is held, and the cut bonds there are capped with H or OH. That potential chose which silanols to condense, and CH₃ then took the place of four of the six OH that were left. One OH lies in the open, and the other is sheltered, on a Si that also bears a CH₃. r²SCAN+rVV10 relaxed that, and found none of a learned potential's annealed forms lower. For this record DFT relaxed all but the 34 held atoms of the slab's 109 (Si₂₉C₄H₂₀O₅₆), in a periodic cell of 12.05 by 12.04 Å at 91° (1.45 nm²) that is 32.5 Å high.", "dft": "Plane-wave PAW DFT, with a cutoff of 540 eV (around which the plane waves fade out), the Γ point alone, Gaussian smearing of 0.01 eV and a dipole correction. Each gas is one molecule in a box, at the same cutoff. Structures were converged on r²SCAN+rVV10's own forces, nearly always to 0.04 eV/Å, and to 0.1 unless a doubt says otherwise, by our optimiser, in which a learned potential only chooses the next point. Each energy is then a single point with a search for lower electronic states, magnetic ones included. The values in HSE06-D3(BJ), optB88-vdW, rev-vdW-DF2 and ωB97M-V are such single points on r²SCAN+rVV10's structures, and not those methods' own minima or saddles.", "form": "Its form is the product of a first reaction on the clean face: condensation of its O–H with the face's O–H group.", "search": "Molecules were added one at a time, from 189 starts in all, which the potential PET-MAD (PET-MAD-S 1.6, learned from r²SCAN without spin), with D3(BJ) added, relaxed and ranked. In that search each took the lowest site that was left, and the earlier ones kept theirs, though DFT may have preferred other sites at each coverage. The best were also annealed from 450 K with a second learned potential. At each listed coverage DFT took a few steps from the best few of each search, and relaxed the lowest. A lower packing may exist."}, "known_errors": ["This method's transition states missed our check against measurements: r²SCAN+rVV10 put 18 of 19, mostly of small molecules on silicon and metals, lower against the gas than experiments do, and was off by 0.38 eV on average (76% of their mean size, or 3.7 decades in a rate at 250 °C), and rev-vdW-DF2 by 0.30 eV (59%). A second check judged r²SCAN+rVV10's mean errors by pass marks that we fixed beforehand. Its measurements are mostly of small molecules, and its desorptions mostly of weakly bound ones, near 200 K. The 55 free-energy barriers to desorption from metals were 22% off, mostly too high, which passes, but is no better than guessing one value for all (rev-vdW-DF2 was 30% off, mostly too low, and misses). Without Au and Ag r²SCAN+rVV10's error is 32%, which would miss. The 31 on bare oxides and graphite were 18% off, which passes (rev-vdW-DF2 was 29% off, and misses). The 20 prefactors of desorption were 1.5 decades off, mostly too high, which only just passes, but is no better than guessing one value for all. The 16 free-energy barriers to a first reaction on metals were 26% off, mostly too low, which misses (rev-vdW-DF2 was 26% off, mostly too low, and misses). The 14 free-energy barriers to a layer's decomposition on metals were 51% off, mostly too high, which misses, and is no better than guessing one value for all (rev-vdW-DF2 was 50% off, and misses). The worst was four times too high, in a perfect layer that left its fragments no free site, and 3 more layers gave no value. The 10 chances that a precursor reacts at a collision were 4.2 decades off, too high in 8, which misses, and is no better than guessing one value for all (rev-vdW-DF2 was 4.0 decades off, too high in 8, and misses). About half of those references are our estimates from the dose that saturates a face, whereas the calculation is for its best site. The 12 chances that H₂ or CH₄ reacts at a collision with a metal were 1.6 decades off, too high in 12, which passes (rev-vdW-DF2 was 1.0 decades off, too high in 10, and passes). The 43 full layers' densities were 27% off, which misses. On metals the outcome was right for 42 of 43 molecules that react on heating, and 18 of 27 that leave whole, which misses. Another 5 of its slowest cases hadn't ended. No rate was checked for a precursor of Mo, Ru or Hf, on a native oxide, or for any precursor on a layer.", "Of 30 random early layers that were searched again, twice as hard and from another seed, 28 (nine on conductors) were compared in r²SCAN+rVV10, as the other two had since been given another form. The full layer's count changed in 10 (36%), by one molecule in seven and by two in three, so its density is rough. At the same coverage the mean energy of adding moved by 0.05 eV on average (4% of its mean size), either way. The first molecule's moved by over 0.1 eV in five, and by 0.69 eV (32%) at most.", "This is one patch of 1.5 nm² of one glass, whose sites differ from each other and from other patches'. It has strained small rings, and hollows about 5 Å deep. Its methyls are all on top, where a real low-k film also has them inside, and often pores.", "Every molecule takes one form, that of the first on the clean face, and counts only if it lies about as close to the face as that. Later reactions, such as further bonds to the face or cross-links, are left out, as are the barriers to adding each molecule. The cell holds a whole number of molecules, so the density comes in steps of 0.69 per nm². A real layer has disorder and gaps that so small a cell can't show.", "Energies are electronic ones, extrapolated to no smearing, with no zero-point, thermal or entropy terms and no spin–orbit coupling. They hold for this slab and coverage, and the slab's size wasn't varied for this case.", "These are calculated steps on ideal slabs, and no forecast of whether or where a film grows, even where the methods agree. A rule that we built on such steps called 22 of 50 published cases of selective deposition rightly (44%), where always saying “no selectivity” gets 25.", "The SiOCH slab may not be in its lowest form. "], "doubts": ["Some of these results are doubtful; see the notes after them."], "coverages": {"about": "An energy of adding is the equation's, for each molecule that was added since the row before, and is negative where that is favourable. Heights are those of each molecule's top atom above the clean face's four highest heavy atoms. The hidden share and the widest opening (a circle's diameter) are of the molecules' van der Waals spheres, seen from straight above. The spacing is the mean distance to the nearest molecule's foot. Charges are Bader's, for each molecule's largest fragment. All but the energies are r²SCAN+rVV10's.", "in_order": [{"molecules": 0, "per_nm2": 0.0, "protons_on_the_face": {"O–H": 2}, "dipole_e_Å": -0.13, "levels_from_the_vacuum_eV": {"highest_filled": -7.73, "lowest_empty": -1.43}}, {"molecules": 1, "per_nm2": 0.7, "is": "the full layer", "energy_of_adding_eV": {"r²SCAN+rVV10": -0.58, "rev-vdW-DF2": -0.48, "optB88-vdW": -0.73, "HSE06-D3(BJ)": -0.67, "ωB97M-V": -0.69}, "bonds_to_the_face": {"O–Si": {"for_each_molecule": 1.0, "mean_Å": 1.64}}, "heights_Å": [2.3], "spacing_Å": 12.0, "hidden_share": 0.27, "widest_opening_Å": 8.3, "charge_e": -0.84, "protons_on_the_face": {"O–H": 1}, "dipole_e_Å": 0.14, "levels_from_the_vacuum_eV": {"highest_filled": -7.03, "lowest_empty": -1.08}}, {"molecules": 2, "per_nm2": 1.4, "is": "one more than the full layer", "bonds_to_the_face": {"O–Si": {"for_each_molecule": 1.0, "mean_Å": 1.65}}, "heights_Å": [2.9, 4.8], "spacing_Å": 4.9, "hidden_share": 0.54, "widest_opening_Å": 5.0, "charge_e": -0.85, "dipole_e_Å": -0.14, "levels_from_the_vacuum_eV": {"highest_filled": -6.82, "lowest_empty": -1.44}}]}, "full_layer": {"criterion": "By our own criterion the layer is full once further molecules would each gain over 0.6 eV less than the first, on average. That includes 0.1 eV, as its first molecule lies deeper than in the separate calculation on the clean face. The rest is the least limit that we use.", "molecules": 1, "per_nm2": 0.7, "count_by_each_method_among_the_listed_coverages": {"r²SCAN+rVV10": 1, "rev-vdW-DF2": 1, "optB88-vdW": 1, "HSE06-D3(BJ)": 1, "ωB97M-V": 1}}, "values": [{"quantity": "the energy of adding the first molecule", "eV": {"r²SCAN+rVV10": -0.58, "rev-vdW-DF2": -0.48, "optB88-vdW": -0.73, "HSE06-D3(BJ)": -0.67, "ωB97M-V": -0.69}, "agreement": "The slab's 5 methods with dispersion agree on the sign, and span 0.25 eV, or 43% of r²SCAN+rVV10's value."}], "structure": {"about": "The full layer as r²SCAN+rVV10 relaxed it, in Å, without the hydrogens on carbon. The vacuum lies along +z.", "cell_in_the_plane": [[12.05, 0.0], [-0.18, 12.04]], "molecules": ["C 15.56 3.22 15.51; C 15.06 1.98 16.24; C 13.72 2.23 16.92; C 13.09 0.98 17.56; P 12.30 -0.04 16.33; O 11.00 0.78 15.92; O 13.11 -0.37 15.14; O 11.77 -1.30 17.14; H 11.80 -2.12 16.62"], "atoms_of_the_face_that_they_are_bonded_to": "Si 10.24 0.66 14.46"}, "notes_on_the_results": {"doubts": ["The layer that we call full hides 27% of the face, not counting the face's own groups, and has an opening 8.3 Å wide. Molecules in another form might fill that."]}, "run_times": ["search for a layer's packing with the learned potential PET-MAD and D3(BJ), 3 runs (127 to 163 atoms): 1 to 401 s each on 32 vCPUs (AMD EPYC, Intel Xeon).", "r²SCAN+rVV10 relaxation, with the learned potential PET-MAD choosing the steps, 2 runs (109 atoms): 19 to 46 s each on 16 vCPUs (AMD EPYC).", "r²SCAN+rVV10 single point, with a search for lower electronic states, 4 runs (109 to 141 atoms): 48 to 85 s each on 16 vCPUs (AMD EPYC).", "anneals by molecular dynamics, and relaxations with a learned potential, and not DFT, 2 runs (125 to 141 atoms): 110 to 147 s each on one shared H100.", "r²SCAN+rVV10 start of a relaxation, with the learned potential PET-MAD choosing the steps, 10 runs (125 to 141 atoms): 35 to 92 s each on 16 vCPUs (AMD EPYC).", "r²SCAN+rVV10 relaxation of a molecule in the DFT code, with the learned potential PET-MAD choosing the steps, 2 runs (3 to 19 atoms): 24 to 40 s each on 8 vCPUs (AMD EPYC).", "r²SCAN+rVV10 single point of a molecule in the DFT code, with a search for lower electronic states, 2 runs (3 to 19 atoms): 24 to 58 s each on 8 vCPUs (AMD EPYC).", "rev-vdW-DF2 single point, with a search for lower electronic states, 4 runs (109 to 141 atoms): 57 to 65 s each on 16 vCPUs (AMD EPYC).", "optB88-vdW single point, with a search for lower electronic states, 4 runs (109 to 141 atoms): 50 to 93 s each on 16 vCPUs (AMD EPYC, Intel Xeon).", "HSE06-D3(BJ) single point, with a search for lower electronic states, 2 runs (109 atoms): 14 to 18 s each on one H200.", "ωB97M-V single point, with a search for lower electronic states, 2 runs (109 atoms): 25 to 31 s each on one H200.", "HSE06-D3(BJ) single point, with a search for lower electronic states, 2 runs (125 to 141 atoms): 17 s each on one H100.", "ωB97M-V single point, with a search for lower electronic states, 2 runs (125 to 141 atoms): 30 to 34 s each on one H100.", "rev-vdW-DF2 single point of a molecule in the DFT code, with a search for lower electronic states, 2 runs (3 to 19 atoms): 14 to 37 s each on 8 vCPUs (AMD EPYC).", "optB88-vdW single point of a molecule in the DFT code, with a search for lower electronic states, 2 runs (3 to 19 atoms): 17 to 42 s each on 8 vCPUs (AMD EPYC).", "HSE06-D3(BJ) single point of a molecule in the DFT code, with a search for lower electronic states (19 atoms): 9 s on one H200.", "ωB97M-V single point of a molecule in the DFT code, with a search for lower electronic states (19 atoms): 14 s on one H200.", "HSE06-D3(BJ) single point of a molecule in the DFT code, with a search for lower electronic states (3 atoms): 13 s on 8 vCPUs (AMD EPYC).", "ωB97M-V single point of a molecule in the DFT code, with a search for lower electronic states (3 atoms): 46 s on 8 vCPUs (AMD EPYC)."]}